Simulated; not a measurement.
{"formula": "Ni3Ge2S2", "space_group": "R-3m", "property": "relaxed structure and formation energy", "method": {"name": "r²SCAN", "program": "dft", "known_error": "On compounds other than oxides and halides in our tests, it missed measured formation enthalpies by 0.06 eV per atom and volumes by 1.6% on average. Its competing phases and elements may have used any of our builds. Put on one zero, their energies agreed within 0.13 meV per atom in nine of ten, but about one magnetic run in fifty ended in another state."}, "notes": ["A learned potential took the relaxation's first steps, and DFT finished it. No distortion of lower symmetry was looked for, except any that an order of spins or orbitals brings, so the crystal may be unstable against one.", "The hull is built from a list of measured and predicted phases of these elements, in the same method. Most of those were relaxed by a learned potential and then loosely by DFT, which in a few left the potential's cell as it was.", "In our tests the cohesive energies of 22 transition metals missed by 0.4 eV per atom on average, and a compound carries its elements' errors in proportion.", "The states at the Fermi level are averaged over about 0.1 eV.", "A label such as Ge1 counts that element's sites, in the structure's order.", "Our list of phases has no other structure of this formula, so none was compared."], "values": {"formation_energy_eV_per_atom": -0.254, "energy_above_hull_meV_per_atom": 141, "cohesive_energy_eV_per_atom": 4.2, "band_gap_eV": 0.0, "states_at_fermi_level_per_eV_per_atom": 0.59, "unenhanced_sommerfeld_coefficient_mJ_per_K2_per_mol_of_atoms": 1.39, "density_g_per_cm3": 6.3, "volume_Å3_per_atom": 14.51, "magnetic_order": "none", "dimensions_of_bonding": 3, "is_polar": false, "nearest_neighbours_Å": {"Ni–S": 2.14, "Ni–Ge": 2.57, "Ge–S": 2.64}, "neighbours": {"Ni": "2 S at 2.14 Å (180° apart), 4 Ge (2 at 2.57 and 2 at 2.66 Å) and 4 Ni at 2.66 Å", "Ge1": "6 Ni at 2.57 Å and 6 S at 3.13 Å [2 more S at 3.55 Å]", "Ge2": "2 S at 2.64 Å and 6 Ni at 2.66 Å", "S": "3 Ni at 2.14 Å and 4 Ge (1 at 2.64 and 3 at 3.13 Å)"}, "shortest_distances_of_other_pairs_Å": {"Ge–Ge": 3.71}, "lowest_mixture_of_other_formulas": [{"formula": "NiGeS", "space_group": "Pmn2_1", "share_of_atoms": 0.571, "formation_energy_eV_per_atom": -0.418, "structure_is_from": "our own calculations"}, {"formula": "Ni3Ge2", "space_group": "Pnma", "share_of_atoms": 0.238, "formation_energy_eV_per_atom": -0.271, "structure_is_by_analogy": true}, {"formula": "NiS", "space_group": "P6_3/mmc", "share_of_atoms": 0.191, "formation_energy_eV_per_atom": -0.486}], "energy_above_that_mixture_meV_per_atom": 141}, "structure": {"cell": {"a": 5.328, "c": 12.39}, "sites": [["Ni", "9d", 0.5, 0, 0.5], ["Ge", "3a", 0, 0, 0], ["Ge", "3b", 0, 0, 0.5], ["S", "6c", 0, 0, 0.2869]], "relaxed_in": "r²SCAN", "before_relaxation": {"source": "a calculated one from the Alexandria database", "space_group": "R-3m", "cell": {"a": 5.348, "c": 12.583}, "sites": [["Ni", "9d", 0.5, 0, 0.5], ["Ge", "3a", 0, 0, 0], ["Ge", "3b", 0, 0, 0.5], ["S", "6c", 0, 0, 0.2873]]}}, "notes_on_the_results": {"notes": ["Through its 6 S, Ge1 shares edges with 6 Ge, and corners with 6 Ge (Ge–S–Ge 79°). Through its 2 S, Ge2 shares corners with 6 Ge (Ge–S–Ge 79°). That count leaves out Ni.", "The formation energy is relative to ferromagnetic fcc Ni, diamond Ge and orthorhombic S₈.", "The relaxed crystal is itself among the listed phases, one built by analogy with a form of Ni₃Sn₂S₂.", "No lower state came from starting with parallel or opposed spins. The first, coarse run had moments, which died in the relaxation."]}, "run_times": {"relaxation_and_ground_state": ["The learned potential PET-OMat, first guess at the structure, which DFT may not use (7 atoms): 11 s on 4 vCPUs (AMD EPYC).", "r²SCAN single point, 10 runs: from 7 s (7 atoms, 400 k-points, light settings) to 24 s (7 atoms, 7×7×7 k-mesh, spin-polarised, light settings) on 4 vCPUs (AMD EPYC), summing to 2.2 min.", "r²SCAN single point, 3 runs (14 atoms, spin-polarised, light settings): from 14 s (200 k-points) to 17 s (216 k-points) on 16 vCPUs (AMD EPYC), summing to 46 s.", "r²SCAN relaxation, 2 runs (7 atoms, 7×7×7 k-mesh, spin-polarised, 7 steps): 12 to 13 s each on 16 vCPUs (AMD EPYC).", "r²SCAN single point with band energies (7 atoms, 8×8×8 k-mesh, bands at 247 k-points): 16 s on 4 vCPUs (AMD EPYC).", "Together these used 29 vCPU-minutes."]}}